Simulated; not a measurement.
{"formula": "Tl2AgMgBr5", "space_group": "Cmc2_1", "property": "orbital make-up of the electronic states", "method": {"name": "r²SCAN+rVV10, with Löwdin's projections of the states", "program": "our DFT code", "known_error": "In our tests on 61 crystals, our DFT code and VASP agreed within 0.05 eV on a centre and 1 point on a share nine times in ten, but another choice of orbitals often changes a share by 10 to 60% of itself, and typically moves a centre by 0.1 eV, or by 0.3 for an early metal's d and 0.7 for a metal's p."}, "notes": ["Our DFT code projects the states on free atoms' orbitals, made orthogonal by Löwdin's method, and our own script averages over energy, so counts and shares are approximate.", "A shell's centre is the mean energy of the middle 80% of its filled states, over all its element's atoms, and its marks are the means around their 10% and 90% points. Its count includes its share of the bonds, so a formally empty shell has one too.", "Energies are from the valence-band top, and states are counted down to −12 eV, or −17 for Tl 6s, Tl 6p and Br 4p. A shell may have gaps between its marks, so its centre is a mean and needn't be a level. Weight in a distant band can pull a mark far out, and the centre too.", "The shares of the highest filled and the lowest empty state are means over any states that are degenerate with them. Those within 0.3 eV can differ, since a flatter band nearby can outweigh that state.", "The rest of the states lies in shells that aren't named, such as most elements' outer s, or in no orbital, as between the atoms. Most metals' empty p shells aren't projected on, so their neighbours' counts and shares take in part of that weight.", "These states are calculated without spin–orbit coupling, which would split Br 4p and Tl 6p.", "The remaining notes are on the crystal's structure and ground state.", "r²SCAN+rVV10 puts Cu's and Ag's filled d levels too high, so such a compound's gap is typically 1 to 2 eV too narrow, and can close.", "With spin–orbit coupling a gap in r²SCAN+rVV10 is usually too narrow, so it needn't be nearer the real one than the gap without."], "caution": "The crystal's structure or ground state is in some doubt; see the notes after the results.", "values": {"filled_shells": {"Tl 6s": {"electrons_per_atom": 1.9, "centre_eV": -3.8, "lower_mark_eV": -5.3, "upper_mark_eV": -0.7}, "Tl 6p": {"electrons_per_atom": 0.9, "centre_eV": null, "lower_mark_eV": null, "upper_mark_eV": -1.5}, "Ag 4d": {"electrons_per_atom": 9.9, "centre_eV": -2.24, "lower_mark_eV": -3.6, "upper_mark_eV": -0.7}, "Br 4p": {"electrons_per_atom": 5.5, "centre_eV": -2.33, "lower_mark_eV": -4.1, "upper_mark_eV": -0.8}}, "shares_within_0.3_eV_of_the_valence_band_top_percent": {"Br 4p": 61, "Ag 4d": 30, "Tl 6s": 7, "Tl 6p": 1, "the rest": 1}, "shares_within_0.3_eV_of_the_conduction_band_bottom_percent": {"Tl 6p": 80, "Br 4p": 6, "Tl 6s": 1, "the rest": 13}, "shares_of_the_highest_filled_state_percent": {"Br 4p": 64, "Tl 6s": 30, "Ag 4d": 4, "Tl 6p": 1, "the rest": 1}, "shares_of_the_lowest_empty_state_percent": {"Tl 6p": 82, "Br 4p": 5, "the rest": 13}}, "structure": {"cell": {"a": 4.077, "b": 18.397, "c": 13.984}, "sites": [["Tl", "4a", 0, 0.1091, 0], ["Tl", "4a", 0, 0.1389, 0.3761], ["Ag", "4a", 0, 0.4851, 0.2343], ["Mg", "4a", 0, 0.2045, 0.6709], ["Br", "4a", 0, 0.0613, 0.6297], ["Br", "4a", 0, 0.2842, 0.0412], ["Br", "4a", 0, 0.3113, 0.299], ["Br", "4a", 0, 0.3511, 0.685], ["Br", "4a", 0, 0.4911, 0.9155]], "relaxed_in": "r²SCAN+rVV10", "starting_structure": "a calculated one from the Alexandria database"}, "ground_state": {"method": "r²SCAN+rVV10", "program": "our DFT code", "energy_above_hull_meV_per_atom": 35, "magnetic_order": "none"}, "notes_on_the_results": {"notes": ["Part of Tl 6p lies far down, among the s bands, which pull its lower mark down to −14.5 eV, and can pull its centre too, which comes out at −4.83 eV, so neither is given as a value.", "The remaining notes are on the crystal's structure and ground state.", "The crystal's relaxation moved far from the starting structure."]}, "run_times": {"this_property": ["Our DFT code, r²SCAN+rVV10 single point with density of states (18 atoms, 147 k-points, 784-point k-mesh for the density of states): 3.9 min on 16 vCPUs (Intel Xeon)."]}}